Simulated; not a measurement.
{"formula": "CeCu2Si2", "space_group": "I4/mmm", "property": "the elastic constants, and the bulk, shear and Young's moduli", "method": {"name": "small strains, starting from the crystal as relaxed in OFR2", "program": "VASP 6.6.1", "run_in": "OFR2", "as_run": ["VASP strained the relaxed crystal, in OFR2."], "in_general": "The cell is strained slightly along each independent direction, its atoms are relaxed, and the elastic constants are read from the stresses, in the ground state's own method and magnetic order. The moduli are Hill's means for a dense polycrystal at 0 K. They say how a perfect crystal gives at first, and nothing of when it yields or breaks. Our DFT code, VASP or ABINIT gives the forces and stresses, and our own scripts fit the constants to them. Outside our DFT code they also relax the atoms, and they correct VASP's stress for its cutoff."}, "notes": ["VASP strained the relaxed crystal, in OFR2."], "values": {"bulk_modulus_in_GPa": 124, "shear_modulus_in_GPa": 75, "Young's_modulus_in_GPa": 188}, "structure": {"cell": {"a": 4.051, "c": 9.707}, "sites": [["Ce", "2a", 0, 0, 0], ["Cu", "4d", 0, 0.5, 0.25], ["Si", "4e", 0, 0, 0.3785]], "relaxed_in": "OFR2", "starting_structure": "a measured one from the Crystallography Open Database"}, "notes_on_the_results": {"notes": ["Elastic constants in GPa (atoms relaxed under strains of about 2%, x along a and y in the plane of a and b): C₁₁ = 224, C₁₂ = 55.7, C₁₃ = 89.9, C₃₃ = 201, C₄₄ = 89.7, C₆₆ = 66.0.", "A polycrystal, by Hill's mean: bulk modulus 124 GPa, shear modulus 75.1 GPa, Young's modulus 188 GPa, Poisson's ratio 0.25."]}, "run_times": {"this_calculation": ["The learned potential PET-OMat, finite-difference Hessian to precondition DFT's relaxation, 4 runs (5 atoms): 10 to 11 s each on 4 vCPUs (AMD EPYC), summing to 43 s.", "VASP, OFR2 relaxation in a fixed cell for the elastic constants, 4 runs (5 atoms, 17×17×17 k-mesh, 3 steps): 5.9 to 56 min each on 32 vCPUs, summing to 1.9 h.", "Together these used 62 vCPU-hours."]}}